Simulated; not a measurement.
{"formula": "C16H10N4O8Zn2", "space_group": "P2_1/c", "property": "band gap", "method": {"name": "HSE06, without phonons or spin–orbit coupling, but for the values that name the coupling", "program": "dft", "known_error": "In our tests on 150 semiconductors to which it gave 1 to 4 eV, HSE06 missed the measured gap by 0.3 eV on average, and was up to about 1 eV too narrow in ionic ones."}, "notes": ["Coordinates of k are in the reciprocal axes of the conventional cell."], "values": {"band_gap_eV": 3.19, "gap_type": "direct", "valence_top_at": "Γ", "conduction_bottom_at": "Γ", "least_direct_gap_eV": 3.19, "band_gap_with_spin_orbit_eV": 3.19}, "structure": {"cell": {"a": 11.819, "b": 8.272, "c": 8.983, "beta": 102.09}, "sites": [["Zn", "4e", 0.1228, 0.0537, 0.1276], ["C", "4e", 0.0661, 0.192, 0.8243], ["C", "4e", 0.17, 0.213, 0.4169], ["C", "4e", 0.197, 0.7092, 0.0703], ["C", "4e", 0.3141, 0.6728, 0.7557], ["C", "4e", 0.3427, 0.6663, 0.2655], ["C", "4e", 0.4244, 0.5802, 0.3808], ["C", "4e", 0.4248, 0.0888, 0.8904], ["C", "4e", 0.5014, 0.6671, 0.4922], ["O", "4e", 0.0224, 0.2409, 0.6947], ["O", "4e", 0.0344, 0.0719, 0.893], ["O", "4e", 0.2033, 0.0936, 0.3523], ["O", "4e", 0.2127, 0.2425, 0.0504], ["N", "4e", 0.2228, 0.6477, 0.6357], ["N", "4e", 0.2673, 0.5946, 0.1455], ["H", "4e", 0.1298, 0.6864, -0.029], ["H", "4e", 0.2641, 0.0242, 0.6154], ["H", "4e", 0.35, 0.5753, 0.8294], ["H", "4e", 0.3664, 0.1606, 0.8065], ["H", "4e", 0.5034, 0.7021, -0.0132]], "relaxed_in": "r²SCAN+rVV10", "starting_structure": "a measured one from the Crystallography Open Database"}, "ground_state": {"method": "r²SCAN+rVV10", "program": "dft", "energy_above_hull_meV_per_atom": 170, "band_gap_eV": 2.38, "magnetic_order": "none"}, "notes_on_the_results": {"notes": ["The conduction bands are as low at the zone-boundary point k = (0.5, 0, 0), to within 0.01 eV.", "Spin–orbit coupling doesn't change the gap in r²SCAN on this structure, and so is taken not to change HSE06's.", "The remaining notes are on the crystal's structure and ground state.", "Its volume ends 7% smaller and its cell's a ends 9% shorter than in the measured structure from which it began."]}, "run_times": {"this_property": ["HSE06 single point with band energies (80 atoms, 12 k-points, bands at 6 k-points): 47 s on 32 vCPUs (AMD EPYC).", "r²SCAN single point, 2 runs (80 atoms): 12 s (12 k-points) and 23 s (54 k-points) on 16 vCPUs (AMD EPYC).", "r²SCAN single point with band energies, 2 runs (80 atoms, 12 k-points): 16 s (bands at 12 k-points) and 30 s (bands at 49 k-points) on 16 vCPUs (AMD EPYC).", "r²SCAN+SOC single point with band energies (80 atoms, 12 k-points, with a search for the band edges over many further k-points): 41 s on 16 vCPUs (AMD EPYC).", "Together these used 58 vCPU-minutes.", "Of these, the runs added for a study of the band edges with spin–orbit coupling (methods run: r²SCAN, r²SCAN+SOC) used 33 vCPU-minutes.", "A calculation may also rest on runs that weren't added for it."]}}